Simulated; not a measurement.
{"formula": "BaIr2GaP", "space_group": "I4mm", "property": "Mössbauer parameters", "of": {"nucleus": "193Ir"}, "method": {"name": "r²SCAN", "program": "dft", "known_error": "These runs use's own PAW data, which differ from the ground state's."}, "notes": ["Spin–orbit coupling is left out, which can move the gradients at and beside Ir. In our tests it moved some heavy elements' by next to nothing, and Bi's in Bi₂Se₃ by over half."], "values": {"sites": {"Ir": {"isomer_shift_mm_per_s": -0.45, "quadrupole_splitting_mm_per_s": 2.31, "Vzz_1e21_V_per_m2": 14.4, "asymmetry": 0.51, "Vzz_axis": "along c"}}}, "structure": {"cell": {"a": 4.1, "c": 12.338}, "sites": [["Ba", "2a", 0, 0, 0], ["Ir", "4b", 0, 0.5, 0.232], ["Ga", "2a", 0, 0, 0.3464], ["P", "2a", 0, 0, 0.6453]], "relaxed_in": "r²SCAN", "starting_structure": "a calculated one from the Open Quantum Materials Database"}, "ground_state": {"method": "r²SCAN", "program": "dft", "energy_above_hull_meV_per_atom": 0, "magnetic_order": "none"}, "notes_on_the_results": {"notes": ["The parameters are for atoms at rest. Velocities are for the γ ray of 73 keV. The splitting has the sign of eQVzz, for the ground level's tabulated quadrupole moment Q of +751 mb (Stone, IAEA, INDC(NDS)-0833, 2021).", "By Löwdin's projections in the DFT code, Ir's d orbitals hold 8.09 electrons, and dxy + dx²−y² − (dxz + dyz)/2 − dz² is −0.25, with z along the axis of Vzz. These counts move charge from anions to cations, so they compare only between sites with like neighbours, and to about 0.03 electron. A positive imbalance makes Vzz more positive, but uneven p orbitals, which aren't counted, often outweigh it.", "The isomer shift is against Ir metal, from the density at the nucleus by a straight line that is fitted to the measured shifts of 7 sites. So few sites make the known error itself unsure, and five of them are complex ions, which we calculated in salts of our own choice."]}, "run_times": {"this_property": ["r²SCAN single point with electric field gradients (5 atoms, 4,000 k-points): 26 s on 4 vCPUs (Intel Xeon).", "r²SCAN single point with electric field gradients on a coarser k-mesh as a check (5 atoms, 1,944 k-points): 33 s on 4 vCPUs (Intel Xeon).", "r²SCAN single point (5 atoms, 864 k-points): 19 s on 4 vCPUs (AMD EPYC).", "Together these used 5.2 vCPU-minutes."]}}